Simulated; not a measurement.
{"formula": "CuInTe2", "space_group": "Pmn2_1", "property": "orbital make-up of the electronic states", "method": {"name": "r²SCAN+rVV10, with Löwdin's projections of the states", "program": "our DFT code", "known_error": "In our tests on 61 crystals, our DFT code and VASP agreed within 0.05 eV on a centre and 1 point on a share nine times in ten, but another choice of orbitals often changes a share by 10 to 60% of itself, and typically moves a centre by 0.1 eV, or by 0.3 for an early metal's d and 0.7 for a metal's p."}, "notes": ["Our DFT code projects the states on free atoms' orbitals, made orthogonal by Löwdin's method, and our own script averages over energy, so counts and shares are approximate.", "A shell's centre is the mean energy of the middle 80% of its filled states, over all its element's atoms, and its marks are the means around their 10% and 90% points. Its count includes its share of the bonds, so a formally empty shell has one too.", "Energies are from the Fermi level, and states are counted down to −12 eV, or −17 for In 5s, In 5p, Te 5s and Te 5p. A shell may have gaps between its marks, so its centre is a mean and needn't be a level. Weight in a distant band can pull a mark far out, and the centre too.", "Densities of states are of both spins, and are converged to about 5%, except beside narrow peaks and in dips. Those at the Fermi level are averaged over about 0.1 eV, so beside a steep edge they take in its tail.", "The rest of the states lies in shells that aren't named, such as most elements' outer s, or in no orbital, as between the atoms. Most metals' empty p shells aren't projected on, so their neighbours' counts and shares take in part of that weight.", "These states are calculated without spin–orbit coupling, which would split In 5p and Te 5p.", "The remaining notes are on the crystal's structure and ground state.", "r²SCAN+rVV10 puts Cu's and Ag's filled d levels too high, so such a compound's gap is typically 0.6 to 1.1 eV too narrow, and can close."], "values": {"filled_shells": {"Cu 3d": {"electrons_per_atom": 9.8, "centre_eV": -2.61, "lower_mark_eV": -3.8, "upper_mark_eV": -1.5}, "In 5s": {"electrons_per_atom": 1.2, "centre_eV": -6.87, "lower_mark_eV": -11.7, "upper_mark_eV": -3.2}, "In 5p": {"electrons_per_atom": 1.7, "centre_eV": null, "lower_mark_eV": null, "upper_mark_eV": -2.0}, "Te 5s": {"electrons_per_atom": 1.7, "centre_eV": -12.14, "lower_mark_eV": -12.9, "upper_mark_eV": -8.4}, "Te 5p": {"electrons_per_atom": 4.5, "centre_eV": -3.71, "lower_mark_eV": -6.1, "upper_mark_eV": -1.3}}, "states_at_the_fermi_level_per_eV_per_atom": 0.007, "mean_states_per_eV_per_atom_in_ranges_from_the_fermi_level": {"−1.5 to 0 eV": 0.41, "−0.3 to 0 eV": 0.055, "0 to 0.3 eV": 0.004, "0 to 1.5 eV": 0.35}, "shares_at_the_fermi_level_percent": {"Te 5p": 62, "Cu 3d": 31, "In 5p": 1, "Te 5s": 1, "In 5s": 1, "the rest": 4}, "states_at_the_fermi_level_per_eV_per_atom_of_its_element": {"Cu 3d": 0.008, "In 5s": 0.0, "In 5p": 0.0, "Te 5s": 0.0, "Te 5p": 0.008}}, "structure": {"cell": {"a": 4.399, "b": 8.812, "c": 6.174}, "sites": [["Cu", "2a", 0, 0.1095, 0], ["In", "2a", 0, 0.6461, 0.0336], ["Te", "2a", 0, 0.3549, 0.2373], ["Te", "2a", 0, 0.9, 0.2892]], "relaxed_in": "r²SCAN+rVV10", "starting_structure": "a calculated one from the Alexandria database"}, "ground_state": {"method": "r²SCAN+rVV10", "program": "our DFT code", "energy_above_hull_meV_per_atom": 49, "magnetic_order": "none"}, "notes_on_the_results": {"notes": ["Part of In 5p lies far down, among the s bands, which pull its lower mark down to −12.4 eV, and can pull its centre too, which comes out at −5.48 eV, so neither is given as a value.", "Within 1.5 eV of the Fermi level the density of states, per eV and atom and averaged over about 0.1 eV, is highest (0.88) at −1.25 eV. It stays above half of that from −2.73 to −0.88 eV, which reaches beyond those 1.5 eV. Within 1.5 eV of the Fermi level it is lowest (0.002) at +0.10 eV.", "The remaining notes are on the crystal's structure and ground state.", "The crystal lies 49 meV per atom above another structure of this formula, a measured one (COD 1542207) in space group I-42d."]}, "run_times": {"this_property": ["Our DFT code, r²SCAN+rVV10 single point with density of states (8 atoms, 192 k-points, 1,320-point k-mesh for the density of states): 53 s on 16 vCPUs (AMD EPYC)."]}}